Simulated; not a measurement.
{"formula": "V2Rh3Cu", "space_group": "P2/m", "property": "relaxed structure and formation energy", "method": {"name": "r²SCAN", "program": "dft", "known_error": "On magnetic metals in our tests, it missed measured formation enthalpies by 0.08 eV per atom and volumes by 2% on average. Its competing phases and elements may have used any of our builds. Put on one zero, their energies agreed within 0.13 meV per atom in nine of ten, but about one magnetic run in fifty ended in another state."}, "notes": ["A learned potential took the relaxation's first steps, and DFT finished it. No distortion of lower symmetry was looked for, except any that an order of spins or orbitals brings, so the crystal may be unstable against one.", "The hull is built from a list of measured and predicted phases of these elements, in the same method. Most of those were relaxed by a learned potential and then loosely by DFT, which in a few left the potential's cell as it was.", "In our tests the cohesive energies of 22 transition metals missed by 0.4 eV per atom on average, and a compound carries its elements' errors in proportion.", "The states at the Fermi level are averaged over about 0.1 eV.", "A label such as Rh1 counts that element's sites, in the structure's order.", "The formation energy is relative to bcc V, fcc Rh and fcc Cu.", "Our list of phases has no other structure of this formula, so none was compared.", "r²SCAN can give a metal moments that are too large, or that the real one lacks, and can choose the wrong order."], "values": {"formation_energy_eV_per_atom": -0.29, "energy_above_hull_meV_per_atom": 80, "cohesive_energy_eV_per_atom": 5.22, "band_gap_eV": 0.0, "states_at_fermi_level_per_eV_per_atom": 0.73, "unenhanced_sommerfeld_coefficient_mJ_per_K2_per_mol_of_atoms": 1.72, "density_g_per_cm3": 9.84, "volume_Å3_per_atom": 13.33, "magnetic_order": "antiferromagnetic", "kind_of_order_is_decided_in_this_method": true, "net_moment_μB_per_formula_unit": 0.0, "dimensions_of_bonding": 3, "is_polar": false, "nearest_neighbours_Å": {"V–Rh": 2.55, "Rh–Cu": 2.62}, "neighbours": {"V": "8 Rh at 2.55 to 2.65 Å, 1 Cu at 2.62 Å and 3 V (2 at 2.78 and 1 at 3.16 Å)", "Rh1": "4 V at 2.56 Å, 4 Cu at 2.62 Å and 4 Rh (2 at 2.78 and 2 at 2.82 Å) [cuboctahedron]", "Rh2": "6 V (2 at 2.55, 2 at 2.60 and 2 at 2.65 Å), 2 Cu at 2.74 Å and 5 Rh at 2.78 to 3.06 Å", "Cu": "8 Rh (4 at 2.62 and 4 at 2.74 Å), 2 V at 2.62 Å and 2 Cu at 2.78 Å [cuboctahedron]"}, "lowest_mixture_of_other_formulas": [{"formula": "VRh2Cu", "space_group": "Pmmn", "share_of_atoms": 0.667, "formation_energy_eV_per_atom": -0.333, "structure_is_from": "Alexandria"}, {"formula": "VRh", "space_group": "Cmmm", "share_of_atoms": 0.333, "formation_energy_eV_per_atom": -0.442, "structure_is_from": "the Materials Project"}], "energy_above_that_mixture_meV_per_atom": 80}, "structure": {"cell": {"a": 4.433, "b": 2.785, "c": 6.545, "beta": 98.06}, "sites": [["V", "2m", 0.199, 0, 0.3178], ["Rh", "1b", 0, 0.5, 0], ["Rh", "2n", 0.3001, 0.5, 0.6469], ["Cu", "1d", 0.5, 0, 0]], "relaxed_in": "r²SCAN", "before_relaxation": {"source": "a calculated one from the Alexandria database", "space_group": "P2/m", "cell": {"a": 4.48, "b": 2.786, "c": 6.615, "beta": 97.27}, "sites": [["V", "2m", 0.1975, 0, 0.3176], ["Rh", "1b", 0, 0.5, 0], ["Rh", "2n", 0.3014, 0.5, 0.6465], ["Cu", "1d", 0.5, 0, 0]]}}, "run_times": {"relaxation_and_ground_state": ["The learned potential PET-OMat, first guess at the structure, which DFT may not use (6 atoms): 7 s on 4 vCPUs (Intel Xeon).", "r²SCAN single point, 8 runs (6 atoms): from 13 s (120 k-points, spin-polarised) to 38 s (560 k-points, spin-polarised, light settings) on 4 vCPUs (Intel Xeon), summing to 3.8 min.", "r²SCAN single point, 11 runs (spin-polarised): from 8 s (12 atoms, 288 k-points, light settings) to 2.3 min (24 atoms, 288 k-points) on 16 vCPUs, summing to 7.3 min.", "r²SCAN relaxation, 4 runs (spin-polarised): from 20 s (6 atoms, 490 k-points, 6 steps) to 2.0 min (24 atoms, 144 k-points, 6 steps) on 16 vCPUs (Intel Xeon), summing to 3.6 min.", "r²SCAN single point, 8 runs (12 atoms, spin-polarised, light settings): from 24 s to 86 s (both of those: 280 k-points) on 16 vCPUs, summing to 7.0 min.", "r²SCAN single point with band energies (12 atoms, 576 k-points, bands at 372 k-points, spin-polarised): 79 s on 16 vCPUs (Intel Xeon).", "Together these used 5.4 vCPU-hours."]}}